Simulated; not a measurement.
{"formula": "MnCoNi14", "space_group": "Amm2", "property": "electric field gradients and quadrupole couplings", "method": {"name": "r²SCAN", "program": "our DFT code", "known_error": "In our tests on 74 crystals, none a known magnet or with a U, 83 quadrupole couplings lay typically 10% from the measured ones, but small ones can be far off, and in four salts with nearly degenerate d orbitals Fe's Mössbauer splittings were mostly 1.6 to 3 times too large."}, "notes": ["The gradients are for atoms at rest. Vzz is the tensor's principal value of largest size. A coupling is the size of eQVzz/h, for the isotope's tabulated quadrupole moment Q (Stone, IAEA, INDC(NDS)-0833, 2021). A site's number counts its element's sites in the structure's order.", "The gradients are those of the magnetic state, whose order, uneven filling of the orbitals or slight distortion can give a site a gradient or an asymmetry that the structure's symmetry forbids. Where it makes a site's atoms differ, the largest is given. An NQR line leaves out the hyperfine field of that order, which would split it.", "The remaining notes are on the crystal's structure and ground state.", "r²SCAN puts the magnetic metals Cr, Fe and Co too low in energy beside many of their compounds, so one that has been made can seem unstable, most of all where that element is among its competing phases.", "r²SCAN can give a metal moments that are too large, or that the real one lacks, and can choose the wrong order."], "caution": "Some of these results are doubtful; see the notes after them.", "structure": {"cell": {"a": 8.098, "b": 4.942, "c": 8.563}, "sites": [["Mn", "2a", 0, 0, 0], ["Co", "2a", 0, 0, 0.4989], ["Ni", "2b", 0.5, 0, 0.1693], ["Ni", "2b", 0.5, 0, 0.6684], ["Ni", "4c", 0.2475, 0, 0.3364], ["Ni", "4c", 0.2522, 0, 0.8356], ["Ni", "4d", 0, 0.2494, 0.7495], ["Ni", "4e", 0.5, 0.2489, 0.4173], ["Ni", "8f", 0.2514, 0.2489, 0.5857]], "relaxed_in": "r²SCAN", "starting_structure": "a calculated one from the Alexandria database"}, "values": {"sites": {"Mn": {"Vzz_1e21_V_per_m2": 0.44, "asymmetry": 0.89, "isotope": "55Mn", "quadrupole_coupling_size_MHz": 3.51, "highest_NQR_line_MHz": 0.944}, "Co": {"Vzz_1e21_V_per_m2": -4.74, "asymmetry": 0.38, "Vzz_axis": "along b (towards a neighbouring Mn)", "isotope": "59Co", "quadrupole_coupling_size_MHz": 48.2, "highest_NQR_line_MHz": 10.2}, "Ni1": {"Vzz_1e21_V_per_m2": -0.89, "asymmetry": 0.16, "isotope": "61Ni", "quadrupole_coupling_size_MHz": 3.47, "highest_NQR_line_MHz": 1.74}, "Ni2": {"Vzz_1e21_V_per_m2": 1.8, "asymmetry": 0.1, "isotope": "61Ni", "quadrupole_coupling_size_MHz": 7.07, "highest_NQR_line_MHz": 3.54}, "Ni3": {"Vzz_1e21_V_per_m2": 1.02, "asymmetry": 0.33, "isotope": "61Ni", "quadrupole_coupling_size_MHz": 3.99, "highest_NQR_line_MHz": 2.03}, "Ni4": {"Vzz_1e21_V_per_m2": 1.67, "asymmetry": 0.51, "isotope": "61Ni", "quadrupole_coupling_size_MHz": 6.55, "highest_NQR_line_MHz": 3.42}, "Ni5": {"Vzz_1e21_V_per_m2": -1.27, "asymmetry": 0.45, "isotope": "61Ni", "quadrupole_coupling_size_MHz": 4.97, "highest_NQR_line_MHz": 2.57}, "Ni6": {"Vzz_1e21_V_per_m2": -0.85, "asymmetry": 0.58, "isotope": "61Ni", "quadrupole_coupling_size_MHz": 3.32, "highest_NQR_line_MHz": 1.75}, "Ni7": {"Vzz_1e21_V_per_m2": -1.13, "asymmetry": 0.74, "isotope": "61Ni", "quadrupole_coupling_size_MHz": 4.41, "highest_NQR_line_MHz": 2.4}}}, "ground_state": {"method": "r²SCAN", "program": "our DFT code", "energy_above_hull_meV_per_atom": 38, "magnetic_order": "ferromagnetic"}, "notes_on_the_results": {"notes": ["By Löwdin's projections, Co's d orbitals hold 7.75 electrons, and dxy + dx²−y² − (dxz + dyz)/2 − dz² is −0.20, with z along the axis of Vzz. These counts move charge from anions to cations, so they compare only between sites with like neighbours, and to about 0.03 electron. A positive imbalance makes Vzz more positive, but uneven p orbitals, which aren't counted, often outweigh it.", "The gradient at Ni1, Ni2, Ni3, Ni4, Ni5, Ni6 and Ni7 is less sure than the known error says. In our repeats of gradients over 0.3 × 10²¹ V/m² that passed our other checks, our DFT code's and VASP's sizes differed by over a quarter at 17 of 48 sites of Ni and 12 of 44 of Ir, against 4% of all others.", "At Mn, Ni1, Ni2, Ni3, Ni4, Ni5, Ni6 and Ni7, a coarser mesh of k-points may change the gradient by up to a quarter, or by 0.04 × 10²¹ V/m² where it is small.", "Where the asymmetry is near 1, Vzz's sign and axis say little."]}, "run_times": {"this_property": ["Our DFT code, r²SCAN single point with electric field gradients, 2 runs (16 atoms, spin-polarised): 4.5 min (480 k-points) and 7.8 min (1,080 k-points) on 16 vCPUs (Intel Xeon).", "Our DFT code, r²SCAN single point (16 atoms, 1,296 k-points, spin-polarised): 14 min on 16 vCPUs (Intel Xeon).", "Together these used 7.1 vCPU-hours."]}}